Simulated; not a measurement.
{"formula": "C11H12CoN2O4", "space_group": "P-1", "property": "relaxed structure and formation energy", "method": {"name": "r²SCAN+rVV10", "program": "dft", "known_error": "On molecular and organic crystals with hydrogen in our tests, none with a Hubbard U, it put 14 formation energies 0.1 eV per atom below their measured enthalpies, and made volumes 5% too small, on average. Its competing phases and elements may have used any of our builds. Put on one zero, their energies agreed within 0.13 meV per atom in nine of ten, but about one magnetic run in fifty ended in another state."}, "notes": ["The hull is built from a list of measured and predicted phases of these elements, in the same method. Most of those were relaxed by a learned potential and then loosely by DFT, which in a few left the potential's cell as it was.", "In our tests the cohesive energies of 22 transition metals missed by 0.4 eV per atom on average, and a compound carries its elements' errors in proportion.", "The formation energy leaves out zero-point energy, which matters with so much hydrogen, and in our tests those of compounds rich in N–H bonds lay 0.06 to 0.19 eV per atom below their measured enthalpies.", "An organic compound can lie far above the hull and still keep, since its bonds change only over high barriers.", "The groups are judged by their atoms' distances, and leave out bonds to metals.", "A label such as N1 counts that element's sites, in the structure's order.", "The formation energy is relative to N₂ molecules, H₂ molecules, ferromagnetic fcc Co (lower in r²SCAN+rVV10 than its usual form), graphite and O₂ molecules.", "Our list of phases has no other structure of this formula, so none was compared.", "Without a U, the gap in r²SCAN+rVV10 of a compound with moments on an open d shell can be several times too narrow.", "r²SCAN+rVV10 can choose the wrong magnetic order, or give one to a crystal that really has none."], "structure": {"cell": {"a": 7.169, "b": 7.777, "c": 9.706, "alpha": 86.28, "beta": 83.49, "gamma": 85.52}, "sites": [["N", "2i", 0.2248, 0.0993, 0.4401], ["N", "2i", 0.2319, 0.8274, 0.5146], ["H", "2i", 0.0307, 0.2269, 0.8816], ["H", "2i", 0.0717, 0.6377, -0.0102], ["H", "2i", 0.1277, 0.9087, 0.3211], ["H", "2i", 0.1577, 0.9214, 0.909], ["H", "2i", 0.1964, 0.2081, 0.3798], ["H", "2i", 0.2231, 0.9691, 0.0709], ["H", "2i", 0.3306, 0.2053, 0.6116], ["H", "2i", 0.3431, 0.8598, 0.7059], ["H", "2i", 0.3546, 0.3616, 0.9475], ["H", "2i", 0.4171, 0.6871, 0.8896], ["H", "2i", 0.4311, 0.1752, 0.8614], ["H", "2i", 0.5083, 0.8886, 0.9003], ["Co", "2i", 0.2005, 0.5748, 0.5468], ["C", "2i", 0.079, 0.5131, 0.277], ["C", "2i", 0.1057, 0.7215, 0.0689], ["C", "2i", 0.1895, 0.9392, 0.4117], ["C", "2i", 0.2059, 0.615, 0.1765], ["C", "2i", 0.2226, 0.8652, -0.0003], ["C", "2i", 0.292, 0.0918, 0.5671], ["C", "2i", 0.2961, 0.922, 0.6124], ["C", "2i", 0.3911, 0.6177, 0.1869], ["C", "2i", 0.4233, 0.7919, 0.9586], ["C", "2i", 0.4763, 0.5181, 0.3025], ["C", "2i", 0.4813, 0.2799, 0.9151], ["O", "2i", 0.0009, 0.4063, 0.6173], ["O", "2i", 0.0403, 0.3648, 0.2556], ["O", "2i", 0.346, 0.4906, 0.7041], ["O", "2i", 0.3734, 0.445, 0.4011]], "relaxed_in": "r²SCAN+rVV10", "before_relaxation": {"source": "a measured one from the Crystallography Open Database", "space_group": "P-1", "cell": {"a": 7.26, "b": 7.931, "c": 9.969, "alpha": 84.8, "beta": 84.63, "gamma": 85.95}, "sites": [["N", "2i", 0.2261, 0.0954, 0.4421], ["N", "2i", 0.2361, 0.8267, 0.5142], ["H", "2i", 0.016, 0.226, 0.885], ["H", "2i", 0.07, 0.646, 0.009], ["H", "2i", 0.143, 0.917, 0.338], ["H", "2i", 0.166, 0.905, 0.919], ["H", "2i", 0.204, 0.181, 0.392], ["H", "2i", 0.222, 0.952, 0.061], ["H", "2i", 0.315, 0.176, 0.603], ["H", "2i", 0.33, 0.872, 0.686], ["H", "2i", 0.385, 0.355, 0.939], ["H", "2i", 0.407, 0.692, 0.905], ["H", "2i", 0.453, 0.199, 0.865], ["H", "2i", 0.492, 0.867, 0.913], ["Co", "2i", 0.1995, 0.5752, 0.5462], ["C", "2i", 0.0723, 0.5175, 0.2826], ["C", "2i", 0.1005, 0.7196, 0.073], ["C", "2i", 0.1945, 0.939, 0.4147], ["C", "2i", 0.2002, 0.6154, 0.1822], ["C", "2i", 0.2192, 0.8565, 0.0005], ["C", "2i", 0.2905, 0.0848, 0.5667], ["C", "2i", 0.2962, 0.919, 0.6103], ["C", "2i", 0.3816, 0.6164, 0.1921], ["C", "2i", 0.4139, 0.7832, 0.9646], ["C", "2i", 0.469, 0.5177, 0.3077], ["C", "2i", 0.4916, 0.2851, 0.91], ["O", "2i", 0.003, 0.403, 0.6174], ["O", "2i", 0.0307, 0.3729, 0.2653], ["O", "2i", 0.3573, 0.4937, 0.6993], ["O", "2i", 0.3672, 0.4496, 0.4052]]}}, "values": {"formation_energy_eV_per_atom": -0.341, "energy_above_hull_meV_per_atom": 166, "cohesive_energy_eV_per_atom": 4.97, "band_gap_eV": 2.03, "gap_is_direct": false, "least_direct_gap_eV": 2.05, "density_g_per_cm3": 1.83, "volume_Å3_per_atom": 8.92, "magnetic_order": "antiferromagnetic", "kind_of_order_is_decided_in_this_method": true, "net_moment_μB_per_formula_unit": 0.0, "covalent_groups_of_non_metals_per_formula_unit": {"C3H4N2": 1, "C8H8O4": 1}, "dimensions_of_bonding": 1, "is_polar": false, "nearest_neighbours_Å": {"N–H": 1.02, "H–C": 1.08, "C–O": 1.24, "N–C": 1.33, "C–C": 1.34, "Co–O": 1.99}, "neighbours": {"N1": "1 H at 1.02 Å and 2 C at 1.34 and 1.37 Å (C–N–C 109°)", "N2": "2 C at 1.33 and 1.38 Å (106° apart) and 1 Co at 2.00 Å", "H1, H2, H3, H4, H6, H7, H8, H9, H10, H11 and H12": "1 C at 1.08 to 1.10 Å", "H5": "1 N at 1.02 Å, facing 1 O at 2.02 Å (N–H···O 155°)", "Co": "5 O at 1.99 to 2.47 Å and 1 N at 2.00 Å", "C1 and C10": "2 O at 1.24 to 1.29 Å (122 to 123° apart) and 1 C at 1.48 to 1.49 Å", "C2, C5, C9 and C11": "2 H at 1.09 to 1.10 Å (105 to 107° apart) and 2 C at 1.50 to 1.52 Å (C–C–C 109 to 113°)", "C3": "1 H at 1.08 Å and 2 N at 1.33 and 1.34 Å (N–C–N 110°)", "C4 and C8": "3 C at 1.34 to 1.50 Å", "C6 and C7": "1 H at 1.08 Å, 1 C at 1.36 Å and 1 N at 1.37 to 1.38 Å (C–C–N 106 to 109°)", "O1": "1 C at 1.29 Å and 2 Co at 2.05 and 2.26 Å", "O2": "1 C at 1.24 Å and 1 Co at 2.47 Å (C–O–Co 81°)", "O3 and O4": "1 C at 1.27 Å and 1 Co at 1.99 to 2.04 Å (C–O–Co 124°)"}, "shortest_distances_of_other_pairs_Å": {"Co–C": 2.59, "Co–Co": 3.42}, "lowest_mixture_of_other_formulas": [{"formula": "C", "share_of_atoms": 0.35}, {"formula": "(NH4)2CO3·H2O", "space_group": "Pnma", "share_of_atoms": 0.283, "formation_energy_eV_per_atom": -0.855, "structure_is_from": "OQMD"}, {"formula": "NH3·H2O", "space_group": "Pbca", "share_of_atoms": 0.233, "formation_energy_eV_per_atom": -0.675}, {"formula": "H2O", "space_group": "R-3", "share_of_atoms": 0.1, "formation_energy_eV_per_atom": -1.067, "structure_is_from": "the Materials Project"}, {"formula": "Co", "share_of_atoms": 0.033}], "energy_above_that_mixture_meV_per_atom": 166}, "measured": ["Measured at 288 K: a = 7.260 Å, b = 7.931 Å, c = 9.969 Å, α = 84.80°, β = 84.63° and γ = 85.95° (Zheng et al., Dalton transactions, 2013; COD 7022325). The relaxed volume is 5.8% smaller. In the measured cell, the relaxed fractional coordinates put every atom but H within 0.14 Å of its measured place, and every H within 0.29 Å. A measured place of H is often rough, above all where it was found with X-rays, which hardly see H and put it too near the atom that it is bonded to."], "notes_on_the_results": {"notes": ["DFT reaches this structure both by itself and after a learned potential has taken the relaxation's first steps. No distortion of lower symmetry was looked for, except any that an order of spins or orbitals brings, so the crystal may be unstable against one.", "Its volume ends 6% smaller than in the measured structure from which it began. The calculation leaves out thermal and zero-point expansion.", "Through its 1 N and 5 O, Co shares an edge with 1 Co. That count leaves out C.", "The strongest bonds, judged by their lengths, form chains, and the shortest contact between those is H–O at 2.02 Å. Between atoms other than H it is N–O at 2.95 Å.", "The band gap is indirect, from the zone-boundary point k = (0, 0.5, 0.5) to the zone-boundary point k = (0.5, 0, 0.5). The least direct gap lies at the zone-boundary point k = (0.5, 0, 0.5). Here k is in the reciprocal axes of the conventional cell."]}, "run_times": {"relaxation_and_ground_state": ["The learned potential PET-OMat, first guess at the structure, which DFT may not use (60 atoms): 24 s on 4 vCPUs (Intel Xeon).", "r²SCAN+rVV10 single point, 25 runs: from 6 s (60 atoms, 12 k-points, light settings) to 27 s (120 atoms, 9 k-points, spin-polarised, light settings) on 16 vCPUs (AMD EPYC), summing to 7.2 min.", "r²SCAN+rVV10 relaxation, 5 runs (60 atoms, spin-polarised): from 33 s (24 k-points, 2 steps) to 2.2 min (80 k-points, 5 steps) on 16 vCPUs (AMD EPYC), summing to 6.3 min.", "r²SCAN+rVV10 single point with band energies, 2 runs (60 atoms, 80 k-points, spin-polarised): 1.8 min (bands at 14 k-points) and 2.5 min (bands at 89 k-points) on 16 vCPUs (AMD EPYC).", "Together these used 4.8 vCPU-hours."]}}